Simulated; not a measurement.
{"formula": "SrMnTeO6", "space_group": "P312", "property": "lattice thermal conductivity", "of": {"temperature_K": 600}, "method": {"name": "the phonons' Boltzmann equation with three-phonon, four-phonon and isotope scattering but none by spins, and wave-like tunnelling between branches, on forces from r²SCAN+U", "program": "The DFT code, phono3py 4.13 and FourPhonon 1.3, with our own scripts for the force constants", "known_error": "In our test of r²SCAN near 300 K on 44 crystals that are bonded in three dimensions, it lay typically 13% above single crystals' measured values and 50% above polycrystals', and one in ten was off by a factor of 2. None of those was a metal or a magnet, or held hydrogen."}, "notes": ["The crystal is taken as perfectly ordered, and any mixing of its elements on one kind of site, as in a solid solution, would usually lower the conductivity, and greatly if their masses differ widely.", "The conductivity is a mean over directions, for the perfect lattice as it is at 0 K, whether or not that survives to this temperature.", "The force constants were fitted to the forces in 40 randomly displaced supercells, with Born charges found by perturbation theory with PBEsol+U, on the crystal as relaxed in that, with a U of 3.9 eV on Mn.", "The strongest bonds set the cubic forces' share, which says little of a loosely held atom.", "The carriers' medians are weighted by the heat that each mode carries, and that of the free path needn't be the product of the other two. These medians follow whichever modes still carry the heat, so more scattering can raise them.", "The carriers' speed along a direction is only its part that way, and the figures that name no direction are of the mean.", "Branches are counted from the lowest at each wavevector.", "The phonons' mesh has 1,089 wavevectors, and a listed mode's share of the heat is that of all its equivalent wavevectors together. The modes nearest Γ also stand for the longer waves that the mesh misses, so their shares, and those of the lowest frequencies, depend on the mesh.", "Tunnelling between branches is in the conductivity, and is left out of the shares of the heat and of the medians.", "The heat capacity and the diffusivity too are the vibrations' alone.", "Wavevectors q are in the reciprocal axes of the conventional cell.", "The values leave out spin–orbit coupling.", "The remaining notes are on the crystal's structure and ground state.", "In our tests on oxides, the gap in r²SCAN with a U missed measured ones by 0.5 eV on average, and was about as often too wide as too narrow.", "r²SCAN+U can choose the wrong magnetic order, or give one to a crystal that really has none."], "values": {"conductivity_W_per_m_K": 4.9, "conductivity_by_axis_W_per_m_K": {"a": 6.0, "b": 6.0, "c": 2.8}, "isotopically_pure_conductivity_W_per_m_K": 5.0, "conductivity_in_100_nm_grains_W_per_m_K": 3.9, "conductivity_by_axis_within_one_100_nm_grain_W_per_m_K": {"a": 4.7, "b": 4.7, "c": 2.2}, "frequency_below_which_heat_is_carried_in_100_nm_grains_cm-1": {"50%": 86, "90%": 314}, "percent_of_heat_by_the_lowest_three_branches_in_100_nm_grains": 69, "lattice_thermal_diffusivity_mm2_per_s": 1.8, "isochoric_heat_capacity_MJ_per_m3_K": 2.8, "heat_carriers": {"median_free_path_nm": 16, "median_speed_km_per_s": 2.9, "median_lifetime_ps": 5.8, "percent_of_heat_capacity_that_carries_half_the_heat": 1.8}, "heat_carriers_along_the_best_direction": {"median_speed_km_per_s": 2.4, "median_lifetime_ps": 5.5, "percent_of_heat_capacity_that_carries_half_the_heat": 1.2}, "heat_carriers_along_the_worst_direction": {"median_speed_km_per_s": 1.9, "median_lifetime_ps": 6.7, "percent_of_heat_capacity_that_carries_half_the_heat": 0.6}, "frequency_below_which_heat_is_carried_cm-1": {"50%": 78, "90%": 250}, "percent_of_heat_by_frequency_cm-1": {"0 to 50": 25, "50 to 100": 43, "100 to 150": 11, "150 to 200": 7, "200 to 250": 3, "250 to 300": 1, "300 to 350": 5, "over 350": 4}, "percent_of_heat_by_branch": {"1": 21, "2": 25, "3": 30, "4": 3, "5": 1, "6": 4, "7 to 27": 16}, "modes_that_carry_the_most_heat": [{"branch": 3, "at": "q = (1/11, 0, 0)", "equivalent_wavevectors": 6, "frequency_cm-1": 47, "speed_km_per_s": 6.8, "lifetime_ps": 29, "percent_of_heat": 9.4}, {"branch": 3, "at": "q = (1/11, 0, 1/9)", "equivalent_wavevectors": 12, "frequency_cm-1": 56, "speed_km_per_s": 6.1, "lifetime_ps": 6.8, "percent_of_heat": 3.2}, {"branch": 3, "at": "q = (0, 0, 1/9)", "equivalent_wavevectors": 2, "frequency_cm-1": 34, "speed_km_per_s": 4.8, "lifetime_ps": 41, "percent_of_heat": 2.5}, {"branch": 2, "at": "q = (1/11, 0, 1/9)", "equivalent_wavevectors": 12, "frequency_cm-1": 31, "speed_km_per_s": 3.4, "lifetime_ps": 17, "percent_of_heat": 2.5}, {"branch": 1, "at": "q = (1/11, 0, 1/9)", "equivalent_wavevectors": 12, "frequency_cm-1": 31, "speed_km_per_s": 3.5, "lifetime_ps": 14, "percent_of_heat": 2.2}, {"branch": 3, "at": "q = (1/11, 1/11, 0)", "equivalent_wavevectors": 6, "frequency_cm-1": 80, "speed_km_per_s": 6.2, "lifetime_ps": 10, "percent_of_heat": 2.1}, {"branch": 3, "at": "q = (2/11, 0, 1/9)", "equivalent_wavevectors": 12, "frequency_cm-1": 95, "speed_km_per_s": 5.5, "lifetime_ps": 5.0, "percent_of_heat": 1.4}, {"branch": 2, "at": "q = (1/11, 0, 0)", "equivalent_wavevectors": 6, "frequency_cm-1": 27, "speed_km_per_s": 3.9, "lifetime_ps": 14, "percent_of_heat": 1.4}], "heat_capacity_weighted_anharmonic_linewidth_percent_of_frequency": 2.0, "cubic_forces_at_classical_thermal_displacements_percent_of_harmonic": 19, "four_phonon_percent_of_heat_carrying_phonons_scattering": 10, "tunnelling_percent_of_conductivity": 6}, "structure": {"cell": {"a": 5.084, "c": 5.42}, "sites": [["Sr", "1a", 0, 0, 0], ["Mn", "1d", "1/3", "2/3", 0.5], ["Te", "1f", "2/3", "1/3", 0.5], ["O", "6l", 0.0029, 0.3803, 0.6977]], "relaxed_in": "r²SCAN+U (U = 1.7 eV on Mn)", "starting_structure": "a calculated one from the Alexandria database"}, "ground_state": {"method": "r²SCAN+U", "program": "dft", "energy_above_hull_meV_per_atom": 0, "magnetic_order": "antiferromagnetic"}, "notes_on_the_results": {"notes": ["The forces are those of the antiferromagnetic state that was calculated, at 0 K. Its spins then have less symmetry than the crystal, so the fit averages the force constants over their domains, and misses the harmonic forces by 0.8%. Heat that the spins carry is left out, and so is their scattering of phonons. That scattering would lower the lattice's part, above all where the spins are disordered. In our test at 300 K, MnF₂, MnO and MnTe, and NiO and Fe₂O₃ with a U, came out at 0.7 to 1.4 times their measured conductivities, but Cr₂O₃ at 3.4 times.", "The conductivity would be 11% higher without four-phonon scattering, and unchanged in the relaxation-time approximation.", "Our own correction for the longest sound waves, which phono3py's mesh samples poorly, gives 9% of the conductivity.", "The grains' walls are taken to scatter every phonon. The conductivity in grains includes 0.29 W/(m K) of tunnelling, which was calculated again with the walls' scattering added to the modes' widths. The values by axis within one grain include tunnelling.", "Tunnelling isn't calculated again for the mean values without four-phonon scattering and with one isotope of each element, but is held at 0.29 W/(m K).", "By the fitted force constants, the lowest optical mode at Γ is 127 cm⁻¹, moving the atoms mostly perpendicular to c, with 75% of its kinetic energy on Sr and 11% on Te; and the lowest mode of the waves that double the cell, at L, is 62 cm⁻¹, moving the atoms mostly perpendicular to c, with 44% of its kinetic energy on Sr, 25% on Te and 22% on O. A mode can be low because its atoms are heavy, so these shares needn't show which atom is held most loosely.", "A separate calculation of its harmonic spectrum, by frozen waves, found no imaginary mode at its own wavevectors."]}, "run_times": {"this_property": ["Drawing of randomly displaced supercells: 3 s on 4 vCPUs (AMD EPYC).", "r²SCAN+U single point, 13 runs (spin-polarised): from 75 s (108 atoms, 4 k-points) to 2.9 min (180 atoms, 2 k-points) on 4 vCPUs, summing to 26 min.", "r²SCAN+U single point, 31 runs (spin-polarised): from 27 s (144 atoms, 2 k-points) to 1.7 min (180 atoms, 4 k-points) on 16 vCPUs, summing to 29 min.", "PBEsol+U single point, 2 runs (36 atoms, spin-polarised): 20 s (18 k-points) and 3.4 min (100 k-points) on 4 vCPUs.", "PBEsol+U relaxation (36 atoms, 18 k-points, spin-polarised, 6 steps): 59 s on 4 vCPUs (Intel Xeon 6975P-C).", "PBEsol+U single point with band energies (36 atoms, 100 k-points, bands at 43 k-points, spin-polarised): 94 s on 16 vCPUs (Intel Xeon).", "PBEsol+U single point with band energies (36 atoms, 100 k-points, bands at 20 k-points, spin-polarised): 5 s on one H100 GPU.", "PBEsol+U DFPT permittivity and Born charges with their ground state (36 atoms, 36 k-points, 4×4×4 k-mesh for the field's response in a reduced basis, spin-polarised): 21 min on 16 vCPUs (Intel Xeon).", "phono3py and FourPhonon, phonon Boltzmann transport with three-phonon scattering and randomly sampled four-phonon processes, after a fit of force constants to given forces (9 atoms, 1,089 three-phonon q-points): 3.8 min on 16 vCPUs (Intel Xeon).", "Together these used 17 vCPU-hours and 5 s of an H100."]}}